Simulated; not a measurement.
{"formula": "BaSbF7", "space_group": "P-1", "property": "lattice thermal conductivity", "of": {"temperature_K": 300}, "method": {"name": "the phonons' Boltzmann equation with three-phonon, four-phonon and isotope scattering, and wave-like tunnelling between branches, on forces from r²SCAN", "program": "The DFT code, phono3py 4.13 and FourPhonon 1.3, with our own scripts for the force constants", "known_error": "In our test of r²SCAN near 300 K on 7 crystals with such strongly damped phonons, it was typically a factor of 1.4 from the measured value, and mostly too low."}, "notes": ["The crystal is taken as perfectly ordered, and any mixing of its elements on one kind of site, as in a solid solution, would usually lower the conductivity, and greatly if their masses differ widely.", "The conductivity is a mean over directions, for the perfect lattice as it is at 0 K, whether or not that survives to this temperature.", "The force constants were fitted to the forces in 142 randomly displaced supercells, with Born charges found by perturbation theory with r²SCAN.", "The strongest bonds set the cubic forces' share, which says little of a loosely held atom.", "The carriers' medians are weighted by the heat that each mode carries, and that of the free path needn't be the product of the other two. These medians follow whichever modes still carry the heat, so more scattering can raise them.", "Branches are counted from the lowest at each wavevector.", "The phonons' mesh has 441 wavevectors, and a listed mode's share of the heat is that of all its equivalent wavevectors together. The modes nearest Γ also stand for the longer waves that the mesh misses, so their shares, and those of the lowest frequencies, depend on the mesh. The four-phonon rates are sampled at random, so the lifetime and share of a mode that is scattered mostly that way can be far off.", "Tunnelling between branches is in the conductivity, and is left out of the shares of the heat and of the medians.", "Wavevectors q are in the reciprocal axes of the conventional cell.", "The values leave out spin–orbit coupling.", "The remaining notes are on the crystal's structure and ground state.", "The gap of a halide in r²SCAN is typically 25 to 35% too narrow, by our tests."], "caution": "Some of these results are doubtful; see the notes after them.", "values": {"conductivity_W_per_m_K": 0.7, "conductivity_by_axis_W_per_m_K": {"a": 0.95, "b": 0.58, "c": 0.62}, "principal_conductivities_W_per_m_K": [0.54, 0.61, 0.96], "isotopically_pure_conductivity_W_per_m_K": 0.7, "conductivity_in_100_nm_grains_W_per_m_K": 0.67, "conductivity_by_axis_within_one_100_nm_grain_W_per_m_K": {"a": 0.91, "b": 0.55, "c": 0.59}, "frequency_below_which_heat_is_carried_in_100_nm_grains_cm-1": {"50%": 42, "90%": 254}, "percent_of_heat_by_the_lowest_three_branches_in_100_nm_grains": 59, "lattice_thermal_diffusivity_mm2_per_s": 0.3, "isochoric_heat_capacity_MJ_per_m3_K": 2.33, "heat_carriers": {"median_free_path_nm": 3.5, "median_speed_km_per_s": 1.6, "median_lifetime_ps": 2.2, "percent_of_heat_capacity_that_carries_half_the_heat": 1.5}, "frequency_below_which_heat_is_carried_cm-1": {"50%": 39, "90%": 244}, "percent_of_heat_by_frequency_cm-1": {"0 to 50": 60, "50 to 100": 18, "100 to 150": 5, "150 to 200": 5, "200 to 250": 2, "250 to 300": 4, "300 to 350": 2, "over 350": 3}, "percent_of_heat_by_branch": {"1": 19, "2": 22, "3": 21, "4": 3, "5": 2, "6": 3, "7 to 54": 30}, "modes_that_carry_the_most_heat": [{"branch": 3, "at": "q = (1/9, 0, 0)", "equivalent_wavevectors": 2, "frequency_cm-1": 29, "speed_km_per_s": 3.5, "lifetime_ps": 6.6, "percent_of_heat": 2.6}, {"branch": 3, "at": "q = (0, 1/7, 0)", "equivalent_wavevectors": 2, "frequency_cm-1": 21, "speed_km_per_s": 3.2, "lifetime_ps": 7.8, "percent_of_heat": 2.0}, {"branch": 3, "at": "q = (0, 1/7, −1/7)", "equivalent_wavevectors": 2, "frequency_cm-1": 27, "speed_km_per_s": 3.4, "lifetime_ps": 5.7, "percent_of_heat": 1.7}, {"branch": 3, "at": "q = (0, 0, 1/7)", "equivalent_wavevectors": 2, "frequency_cm-1": 20, "speed_km_per_s": 2.9, "lifetime_ps": 8.0, "percent_of_heat": 1.7}, {"branch": 3, "at": "q = (1/9, 0, −1/7)", "equivalent_wavevectors": 2, "frequency_cm-1": 30, "speed_km_per_s": 3.3, "lifetime_ps": 4.9, "percent_of_heat": 1.5}, {"branch": 1, "at": "q = (0, 1/7, 0)", "equivalent_wavevectors": 2, "frequency_cm-1": 11, "speed_km_per_s": 1.8, "lifetime_ps": 13, "percent_of_heat": 1.1}, {"branch": 3, "at": "q = (1/9, 1/7, −1/7)", "equivalent_wavevectors": 2, "frequency_cm-1": 32, "speed_km_per_s": 2.9, "lifetime_ps": 5.2, "percent_of_heat": 1.1}, {"branch": 2, "at": "q = (1/9, −1/7, 0)", "equivalent_wavevectors": 2, "frequency_cm-1": 20, "speed_km_per_s": 2.3, "lifetime_ps": 7.1, "percent_of_heat": 1.0}], "heat_capacity_weighted_anharmonic_linewidth_percent_of_frequency": 5.6, "that_linewidth_without_four_phonon_scattering_percent": 3.2, "cubic_forces_at_classical_thermal_displacements_percent_of_harmonic": 18, "four_phonon_percent_of_heat_carrying_phonons_scattering": 24, "tunnelling_percent_of_conductivity": 34}, "structure": {"cell": {"a": 4.814, "b": 7.635, "c": 7.823, "alpha": 107.24, "beta": 102.82, "gamma": 90.29}, "sites": [["Ba", "2i", 0.1641, 0.3441, 0.2804], ["Sb", "2i", 0.3541, 0.1822, 0.7834], ["F", "2i", 0.0667, 0.0553, 0.8434], ["F", "2i", 0.1143, 0.1814, 0.5569], ["F", "2i", 0.2111, 0.4054, 0.9062], ["F", "2i", 0.2892, 0.5657, 0.6055], ["F", "2i", 0.3516, 0.6897, 0.2654], ["F", "2i", 0.4107, 0.8027, 0.9815], ["F", "2i", 0.4892, 0.9537, 0.6758]], "relaxed_in": "r²SCAN", "starting_structure": "a guess, made by putting other elements into another crystal's structure, and relaxing or resizing it with learned potentials"}, "ground_state": {"method": "r²SCAN", "program": "dft", "energy_above_hull_meV_per_atom": 0, "magnetic_order": "none"}, "notes_on_the_results": {"notes": ["The direction of the lowest principal value lies 33° from the normal to a and c.", "The conductivity would be 33% higher without four-phonon scattering, and 1% lower in the relaxation-time approximation.", "Our own correction for the longest sound waves, which phono3py's mesh samples poorly, gives 8% of the conductivity.", "The grains' walls are taken to scatter every phonon. The conductivity in grains includes 0.24 W/(m K) of tunnelling, which was calculated again with the walls' scattering added to the modes' widths. The values by axis within one grain include tunnelling.", "Tunnelling isn't calculated again for the mean values without four-phonon scattering and with one isotope of each element, but is held at 0.24 W/(m K).", "By the fitted force constants, the lowest optical mode at Γ is 49 cm⁻¹, moving the atoms mostly along a, with 48% of its kinetic energy on Ba, 35% on F and 16% on Sb; and the lowest mode of the waves that double the cell, at q = (0, 1/2, 0), is 32 cm⁻¹, moving the atoms mostly along c, with 56% of its kinetic energy on Ba, 24% on F and 20% on Sb. Under 40 cm⁻¹ the fit can be off by tens of cm⁻¹, and can hide a weak instability. A mode can be low because its atoms are heavy, so these shares needn't show which atom is held most loosely.", "At 300 K its phonons are strongly damped. Heat then also shifts their frequencies, which is left out, and can change the value by a third or more.", "A separate calculation of its harmonic spectrum, by frozen waves, found no imaginary mode at its own wavevectors."]}, "run_times": {"this_property": ["Drawing of randomly displaced supercells: 3 s on 4 vCPUs (AMD EPYC).", "r²SCAN single point, 120 runs: from 5 s (72 atoms, 4 k-points) to 20 s (90 atoms, 2×2×2 k-mesh) on 16 vCPUs, summing to 21 min.", "r²SCAN single point, 26 runs: from 15 s (54 atoms, 4 k-points) to 24 s (54 atoms, 6 k-points) on 4 vCPUs (AMD EPYC), summing to 8.1 min.", "r²SCAN DFPT permittivity and Born charges with their ground state (18 atoms, 45 k-points, further k-points of its own for the field's response): 33 s on 16 vCPUs (AMD EPYC).", "phono3py and FourPhonon, phonon Boltzmann transport with three-phonon scattering and randomly sampled four-phonon processes, after a fit of force constants to given forces (18 atoms, 441 three-phonon q-points): 17 min on 16 vCPUs (AMD EPYC).", "Together these used 11 vCPU-hours."]}}